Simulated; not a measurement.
{"formula": "Pu2Br4F", "space_group": "R-3m", "property": "optical response and colour of a metal", "method": {"name": "r²SCAN+U (U = 1 eV on Pu)", "program": "dft", "known_error": "In our tests on 21 metals, its reflectance near 633 nm missed the measured one by 4 percentage points in the median, but by 19 to 28 in copper, TiN and AuAl₂, and in an earlier test by 38 in VN."}, "notes": ["The spectrum is that of independent particles, without local fields or spin–orbit coupling. The free electrons' damping isn't calculated, but taken as 0.1 eV. The transitions between bands are smeared by 0.1 eV, and their lifetimes, which would smooth peaks and dips, are left out.", "A reflectance is a flat surface's at normal incidence, and the colour is that of its mirror reflection in daylight. They and ε are means over polarisations. The film is free-standing and has that mean ε, and the sunlight is AM1.5G. The sphere is far smaller than the wavelength, and a value for a range is a mean over photon energy.", "These are the figures of the magnetic order that is given, and can change much with that order. The plasma energy and colour can be far off if the moments are false. Correlation, which makes the electrons of a narrow f band heavier, is left out, so the real plasma energies are probably lower. r²SCAN+U misplaces the f levels of Pu, so the transitions from or to them are unreliable.", "The lowest plasmon is taken as the first energy at which ε₁ rises through zero with an ε₂ under 2, or under 5 if that zero is sharp. The strongest peak of energy loss can lie far higher.", "The remaining notes are on the crystal's structure and ground state.", "The ground state's moments on plutonium are the spins alone, without the orbital moments that spin–orbit coupling brings. The real moments on plutonium, and their order, may be quite different, and in many such metals they vanish.", "r²SCAN+U can choose the wrong magnetic order, or give one to a crystal that really has none."], "caution": "The crystal's structure or ground state is in some doubt; see the notes after the results.", "structure": {"cell": {"a": 5.151, "c": 26.59}, "sites": [["Pu", "6c", 0, 0, 0.085], ["Br", "6c", 0, 0, 0.2052], ["Br", "6c", 0, 0, 0.386], ["F", "3a", 0, 0, 0]], "relaxed_in": "r²SCAN+U (U = 1 eV on Pu)", "starting_structure": "a calculated one from the Alexandria database"}, "values": {"unscreened_plasma_energy_of_free_electrons_eV": 0.34, "polarisation_of_plasmon_and_onset": "none, as they are those of the mean ε", "lowest_plasmon_eV": 0.26, "interband_onset_eV": 2.65, "width_of_clear_window_above_plasmon_eV": 2.4, "reflectance_percent": {"450 nm": 16, "550 nm": 14, "633 nm": 13, "650 nm": 13}, "permittivity_at_633_nm": {"ε1": 4.6, "ε2": 0.28}, "interband_ε2": {"0.5 eV": 0.0, "0.75 eV": 0.01, "1 eV": 0.28, "1.25 eV": 0.17, "1.5 eV": 0.16, "2 eV": 0.27, "3 eV": 1.5, "5 eV": 0.96}, "colour_CIELAB": {"L*": 44, "a*": 0, "b*": -4, "C*": 4}, "sunlight_absorbed_by_an_opaque_piece_percent": 87, "daylight_through_a_10_nm_film_percent": 92, "width_of_hyperbolic_range_eV": 0.0, "absorption_of_a_small_sphere_in_water_um2_per_um3": {"400 to 700 nm": 2.9, "700 to 1350 nm": 0.49}, "mean_interband_ε2_from_800_to_2500_nm": 0.13}, "ground_state": {"method": "r²SCAN+U", "program": "dft", "energy_above_hull_meV_per_atom": 23, "magnetic_order": "ferromagnetic", "kind_of_order_is_decided_in_this_method": false}, "notes_on_the_results": {"notes": ["The free electrons' plasma energy is 0.34 eV (0.4 across c and 0.3 along c). With the transitions between bands, the lowest plasmon lies at 0.26 eV, where the mean ε₁ rises through zero and ε₂, with the free electrons' part, is 1.3. By axis, the lowest plasmons are: none under 8 eV (a zero at 0.20 eV is too damped) across c and 0.32 eV along c. Along no principal axis does ε₁ rise through zero within 10% of 0.26 eV, so that plasmon, with any clear window above it, belongs to the mean ε alone.", "Up to 8 eV, the mean ε₂ of the transitions between bands has local peaks of 0.32 at 1.1 eV, 1.5 at 3.0 eV and 6.5 at 7.6 eV. It first reaches 1 at 2.65 eV. It stays under 1 from the plasmon up to 2.65 eV, which is a clear window of 2.40 eV.", "At 633 nm, depending on the polarisation, it reflects 14% across c and 11% along c, a contrast of 3 points.", "Between 0.5 and 5 eV, a small sphere of it in water absorbs with its most prominent peak at 3.16 eV, where its cross-section for each volume is 7.6 μm² per μm³ and ε is 4.1 + 1.6i for the polarisation that absorbs most. The sphere's plasmon needs ε₁ near −3.5 and a small ε₂.", "The remaining notes are on the crystal's structure and ground state.", "The magnetic order is undecided, since the lowest states are too close to rank with confidence.", "The crystal comes out as a metal with its U, which suits insulators: a U favours moments, and an order of charges or orbitals that would open a gap can be missed."]}, "run_times": {"this_property": ["r²SCAN+U single point with independent-particle optics (7 atoms, 512 k-points, 80 empty bands, k·p interpolation between the k-points, spin-polarised): 14 min on 4 vCPUs (AMD EPYC)."]}}